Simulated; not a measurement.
{"formula": "Mg3Pd12Sb", "space_group": "P4/mmm", "property": "Bader charges", "method": {"name": "r²SCAN, with Bader's analysis of the density", "program": "our DFT code", "known_error": "In our tests on over 100 crystals, our DFT code's and VASP's mean charges of an element differed by 0.01 e in the median, and by about 0.3 e at most, in perchlorates, where our DFT code's match a calculation with all the electrons."}, "notes": ["Sites are numbered by element in the order of the structure's list, and are given only where an element's atoms differ by 0.05 e or more.", "A Bader charge is not an oxidation state: in a salt it's usually smaller, and in an alloy it also counts how the atoms share the space.", "Our own script averages the atoms' charges, and gives any maximum of the density on a bond between two like atoms of a non-metal or metalloid to those atoms.", "Electrons between the atoms, as in an electride, count as an atom's unless the density has a maximum there.", "The values leave out spin–orbit coupling."], "values": {"mean_charges_e": {"Mg": 1.62, "Pd": -0.46, "Sb": 0.7}, "charges_of_unlike_sites_e": {"Pd1": -0.51, "Pd2": -0.24, "Pd3": -0.53, "Pd4": -0.56, "Pd5": -0.38}, "mean_basin_volumes_Å3": {"Mg": 5.4, "Pd": 17.9, "Sb": 16.6}}, "structure": {"cell": {"a": 3.97, "c": 15.679}, "sites": [["Mg", "1a", 0, 0, 0], ["Mg", "2g", 0, 0, 0.2463], ["Pd", "1c", 0.5, 0.5, 0], ["Pd", "1d", 0.5, 0.5, 0.5], ["Pd", "2h", 0.5, 0.5, 0.2472], ["Pd", "4i", 0, 0.5, 0.1231], ["Pd", "4i", 0, 0.5, 0.3721], ["Sb", "1b", 0, 0, 0.5]], "relaxed_in": "r²SCAN", "starting_structure": "a calculated one from the Alexandria database"}, "ground_state": {"method": "r²SCAN", "program": "our DFT code", "energy_above_hull_meV_per_atom": 12, "magnetic_order": "none"}, "run_times": {"this_property": ["Our DFT code, r²SCAN single point with Bader charges (16 atoms, 864 k-points): 33 s on 16 vCPUs (Intel Xeon)."]}}